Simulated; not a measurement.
{"material": "amorphous Si₀.₈Zr₀.₂O₂ on GaN", "family": "amorphous insulators on GaN and silicon carbide", "design": {"channel": "GaN", "host": "Si", "guest": "Zr", "share": 0.2, "nitrogen": 0}, "what": "one periodic stack of amorphous Si₀.₈Zr₀.₂O₂ and GaN(0001), with two interfaces", "formula": "Ga120Zr8H18N120O89Si32", "method": "Quenched from the melt with the learned potential PET-MAD, and partly relaxed in r²SCAN with the channel's inner planes held. The barriers use this stack's line-up, HSE06 edges for the channel, and dielectric-dependent PBE0 edges for the vibrating glass. The channel is two mirrored halves, whose backs are capped with hydrogen and face each other across a gap.", "check_against_measurements": {"summary": "Barriers for holes were compared with 18 photoemission values from three groups, mostly of simple oxides on GaN. A change of insulator within one group's values was 0.63 eV off, against 1.03 eV for predicting no change, but among the metal oxides alone it was hardly better than predicting no change. Barriers for electrons failed the same check (1.6 eV off, no better than no change), and oxynitrides, the interface's own dipole and the other properties are unchecked.", "properties": {"barrier for holes": {"bar": "missed, with an error in a change of 0.63 eV, where 0.5 was allowed and predicting no change gives 1.03", "least_change_taken_as_resolved": "0.65 eV"}}, "failed": {"barrier for electrons": "an error in a change of 1.63 eV, against a bar of 0.50 and 1.60 for predicting no change"}}, "known_limit": "Against 12 measured cases on GaN and SiC, ten of this method's conduction edges were within about 0.8 eV, as often high as low. MgO's was about 3 eV too low, and that of an oxide of Al and Ti 1.5 eV too high. So a change in the barrier for electrons between insulators was no better than predicting none.", "caveats": ["By our own rule, a cell is partly crystallised if its cations' strongest Bragg peak is over half a perfect crystal's. Glassy ones have 0.15 to 0.4 of it, and some lie between.", "The hybrid's gaps of these glasses can miss those of real films by about 2 eV either way. Silica's is 9.9 eV against a measured 8.9 (Afanas'ev and Stesmans, 2000), and MgO's barriers on GaN are 2.3 eV for holes and 0.1 for electrons, against a measured 1.2 and 2.8 (Supardan and colleagues, 2019)."], "against_photoemission": "This very pair wasn't compared. In the check's SiO₂ on GaN, the barrier for holes is within 0.1 eV of the median of 2 series of measurements (whose values span 1.2 eV). This design may miss by another amount.", "quench_ps": 13.8, "partly_crystallised": false, "strongest_bragg_peak_of_the_cations": 0.17, "barriers_ev": {"electrons": 3.453, "holes": 2.374}, "r2scan_gap_at_one_k_point_ev": 2.341, "largest_force_left_ev_angstrom": 0.036, "structure_from_learned_potential": {"lattice_angstrom": [[9.567, 5.524, 0.0], [-9.567, 5.524, 0.0], [0.0, 0.0, 47.892]], "sites_fractional": [["Ga", 0.9964, 0.4964, 0.5854], ["Ga", 0.1702, 0.8392, 0.5847], ["Ga", 0.0041, 0.0061, 0.5835], ["Ga", 0.1683, 0.3363, 0.5854], ["Ga", 0.3266, 0.6646, 0.5847], ["Ga", 0.3355, 0.1716, 0.5851], ["Ga", 0.4992, 0.5112, 0.5868], ["Ga", 0.6718, 0.835, 0.5869], ["Ga", 0.5057, 0.0079, 0.5867], ["Ga", 0.664, 0.3393, 0.587], ["Ga", 0.8374, 0.6701, 0.586], ["Ga", 0.8371, 0.1702, 0.5853], ["N", 0.1619, 0.6678, 0.5722], ["N", 0.3389, 0.0044, 0.5723], ["N", 0.1689, 0.1702, 0.5717], ["N", 0.3321, 0.5036, 0.5715], ["N", 0.5014, 0.8353, 0.5749], ["N", 0.4983, 0.342, 0.5731], ["N", 0.6711, 0.6702, 0.5725], ["N", 0.834, 0.002, 0.572], ["N", 0.67, 0.1742, 0.573], ["N", 0.8322, 0.5027, 0.5728], ["N", 0.0035, 0.8372, 0.5719], ["N", 0.0032, 0.3354, 0.5713], ["Ga", 0.1655, 0.6663, 0.5315], ["Ga", 0.3344, 0.0006, 0.5316], ["Ga", 0.1671, 0.1674, 0.5312], ["Ga", 0.3333, 0.5, 0.5314], ["Ga", 0.5007, 0.8338, 0.5325], ["Ga", 0.5, 0.3351, 0.5321], ["Ga", 0.6672, 0.6669, 0.532], ["Ga", 0.833, 0.0001, 0.5315], ["Ga", 0.6673, 0.1682, 0.5321], ["Ga", 0.833, 0.5003, 0.5319], ["Ga", 0.0002, 0.8332, 0.5314], ["Ga", 0.0008, 0.3336, 0.5313], ["N", 0.0, 0.5, 0.5183], ["N", 0.1667, 0.8333, 0.5183], ["N", 0.0, 0.0, 0.5183], ["N", 0.1667, 0.3333, 0.5183], ["N", 0.3333, 0.6667, 0.5183], ["N", 0.3333, 0.1667, 0.5183], ["N", 0.5, 0.5, 0.5183], ["N", 0.6667, 0.8333, 0.5183], ["N", 0.5, 0.0, 0.5183], ["N", 0.6667, 0.3333, 0.5183], ["N", 0.8333, 0.6667, 0.5183], ["N", 0.8333, 0.1667, 0.5183], ["Ga", 0.0, 0.5, 0.4774], ["Ga", 0.1667, 0.8333, 0.4774], ["Ga", 0.0, 0.0, 0.4774], ["Ga", 0.1667, 0.3333, 0.4774], ["Ga", 0.3333, 0.6667, 0.4774], ["Ga", 0.3333, 0.1667, 0.4774], ["Ga", 0.5, 0.5, 0.4774], ["Ga", 0.6667, 0.8333, 0.4774], ["Ga", 0.5, 0.0, 0.4774], ["Ga", 0.6667, 0.3333, 0.4774], ["Ga", 0.8333, 0.6667, 0.4774], ["Ga", 0.8333, 0.1667, 0.4774], ["N", 0.1667, 0.6667, 0.464], ["N", 0.3333, 1.0, 0.464], ["N", 0.1667, 0.1667, 0.464], ["N", 0.3333, 0.5, 0.464], ["N", 0.5, 0.8333, 0.464], ["N", 0.5, 0.3333, 0.464], ["N", 0.6667, 0.6667, 0.464], ["N", 0.8333, 1.0, 0.464], ["N", 0.6667, 0.1667, 0.464], ["N", 0.8333, 0.5, 0.464], ["N", 0.0, 0.8333, 0.464], ["N", 1.0, 0.3333, 0.464], ["Ga", 0.1667, 0.6667, 0.4232], ["Ga", 0.3333, 1.0, 0.4232], ["Ga", 0.1667, 0.1667, 0.4232], ["Ga", 0.3333, 0.5, 0.4232], ["Ga", 0.5, 0.8333, 0.4232], ["Ga", 0.5, 0.3333, 0.4232], ["Ga", 0.6667, 0.6667, 0.4232], ["Ga", 0.8333, 1.0, 0.4232], ["Ga", 0.6667, 0.1667, 0.4232], ["Ga", 0.8333, 0.5, 0.4232], ["Ga", 0.0, 0.8333, 0.4232], ["Ga", 1.0, 0.3333, 0.4232], ["N", 0.0, 0.5, 0.4098], ["N", 0.1667, 0.8333, 0.4098], ["N", 0.0, 0.0, 0.4098], ["N", 0.1667, 0.3333, 0.4098], ["N", 0.3333, 0.6667, 0.4098], ["N", 0.3333, 0.1667, 0.4098], ["N", 0.5, 0.5, 0.4098], ["N", 0.6667, 0.8333, 0.4098], ["N", 0.5, 0.0, 0.4098], ["N", 0.6667, 0.3333, 0.4098], ["N", 0.8333, 0.6667, 0.4098], ["N", 0.8333, 0.1667, 0.4098], ["Ga", 0.0, 0.5, 0.3689], ["Ga", 0.1667, 0.8333, 0.3689], ["Ga", 0.0, 0.0, 0.3689], ["Ga", 0.1667, 0.3333, 0.3689], ["Ga", 0.3333, 0.6667, 0.3689], ["Ga", 0.3333, 0.1667, 0.3689], ["Ga", 0.5, 0.5, 0.3689], ["Ga", 0.6667, 0.8333, 0.3689], ["Ga", 0.5, 0.0, 0.3689], ["Ga", 0.6667, 0.3333, 0.3689], ["Ga", 0.8333, 0.6667, 0.3689], ["Ga", 0.8333, 0.1667, 0.3689], ["N", 0.1667, 0.6667, 0.3556], ["N", 0.3333, 1.0, 0.3556], ["N", 0.1667, 0.1667, 0.3556], ["N", 0.3333, 0.5, 0.3556], ["N", 0.5, 0.8333, 0.3556], ["N", 0.5, 0.3333, 0.3556], ["N", 0.6667, 0.6667, 0.3556], ["N", 0.8333, 1.0, 0.3556], ["N", 0.6667, 0.1667, 0.3556], ["N", 0.8333, 0.5, 0.3556], ["N", 0.0, 0.8333, 0.3556], ["N", 1.0, 0.3333, 0.3556], ["H", 0.3333, 1.0, 0.3343], ["H", 0.1667, 0.1667, 0.3343], ["H", 0.3333, 0.5, 0.3343], ["H", 0.5, 0.8333, 0.3343], ["H", 0.6667, 0.6667, 0.3343], ["H", 0.6667, 0.1667, 0.3343], ["H", 0.8333, 0.5, 0.3343], ["H", 0.0, 0.8333, 0.3343], ["H", 1.0, 0.3333, 0.3343], ["Ga", 0.9997, 0.5041, 0.001], ["Ga", 0.1755, 0.8361, 0.9977], ["Ga", 0.002, 0.0011, 0.0059], ["Ga", 0.1639, 0.3377, 0.0003], ["Ga", 0.3349, 0.6665, 0.9991], ["Ga", 0.3311, 0.1717, 0.9966], ["Ga", 0.5023, 0.5011, 0.9995], ["Ga", 0.668, 0.8294, 0.0027], ["Ga", 0.5064, 0.9993, 0.001], ["Ga", 0.6625, 0.3313, 0.9987], ["Ga", 0.8345, 0.6674, 0.0006], ["Ga", 0.8342, 0.1749, 0.0005], ["N", 0.1701, 0.6698, 0.013], ["N", 0.3393, 0.0071, 0.0114], ["N", 0.1657, 0.1698, 0.0136], ["N", 0.3354, 0.5008, 0.0128], ["N", 0.5018, 0.8318, 0.0147], ["N", 0.4962, 0.3322, 0.0126], ["N", 0.6688, 0.6665, 0.0152], ["N", 0.8338, 0.0025, 0.0122], ["N", 0.6667, 0.1679, 0.0142], ["N", 0.829, 0.499, 0.0131], ["N", 0.0066, 0.8353, 0.0127], ["N", 0.9985, 0.3363, 0.0154], ["Ga", 0.1676, 0.6671, 0.0537], ["Ga", 0.3343, 0.0017, 0.053], ["Ga", 0.1688, 0.1692, 0.0546], ["Ga", 0.3343, 0.5007, 0.0536], ["Ga", 0.4993, 0.8327, 0.0548], ["Ga", 0.4994, 0.3329, 0.0533], ["Ga", 0.6664, 0.6657, 0.0549], ["Ga", 0.8323, 0.0009, 0.0547], ["Ga", 0.6666, 0.1673, 0.0544], ["Ga", 0.8322, 0.4988, 0.0539], ["Ga", 0.0013, 0.8318, 0.0544], ["Ga", 0.0001, 0.334, 0.0548], ["N", 0.0, 0.5, 0.0676], ["N", 0.1667, 0.8333, 0.0676], ["N", 0.0, 0.0, 0.0676], ["N", 0.1667, 0.3333, 0.0676], ["N", 0.3333, 0.6667, 0.0676], ["N", 0.3333, 0.1667, 0.0676], ["N", 0.5, 0.5, 0.0676], ["N", 0.6667, 0.8333, 0.0676], ["N", 0.5, 0.0, 0.0676], ["N", 0.6667, 0.3333, 0.0676], ["N", 0.8333, 0.6667, 0.0676], ["N", 0.8333, 0.1667, 0.0676], ["Ga", 0.0, 0.5, 0.1085], ["Ga", 0.1667, 0.8333, 0.1085], ["Ga", 0.0, 0.0, 0.1085], ["Ga", 0.1667, 0.3333, 0.1085], ["Ga", 0.3333, 0.6667, 0.1085], ["Ga", 0.3333, 0.1667, 0.1085], ["Ga", 0.5, 0.5, 0.1085], ["Ga", 0.6667, 0.8333, 0.1085], ["Ga", 0.5, 0.0, 0.1085], ["Ga", 0.6667, 0.3333, 0.1085], ["Ga", 0.8333, 0.6667, 0.1085], ["Ga", 0.8333, 0.1667, 0.1085], ["N", 0.1667, 0.6667, 0.1218], ["N", 0.3333, 1.0, 0.1218], ["N", 0.1667, 0.1667, 0.1218], ["N", 0.3333, 0.5, 0.1218], ["N", 0.5, 0.8333, 0.1218], ["N", 0.5, 0.3333, 0.1218], ["N", 0.6667, 0.6667, 0.1218], ["N", 0.8333, 1.0, 0.1218], ["N", 0.6667, 0.1667, 0.1218], ["N", 0.8333, 0.5, 0.1218], ["N", 0.0, 0.8333, 0.1218], ["N", 1.0, 0.3333, 0.1218], ["Ga", 0.1667, 0.6667, 0.1627], ["Ga", 0.3333, 1.0, 0.1627], ["Ga", 0.1667, 0.1667, 0.1627], ["Ga", 0.3333, 0.5, 0.1627], ["Ga", 0.5, 0.8333, 0.1627], ["Ga", 0.5, 0.3333, 0.1627], ["Ga", 0.6667, 0.6667, 0.1627], ["Ga", 0.8333, 1.0, 0.1627], ["Ga", 0.6667, 0.1667, 0.1627], ["Ga", 0.8333, 0.5, 0.1627], ["Ga", 0.0, 0.8333, 0.1627], ["Ga", 1.0, 0.3333, 0.1627], ["N", 0.0, 0.5, 0.1761], ["N", 0.1667, 0.8333, 0.1761], ["N", 0.0, 0.0, 0.1761], ["N", 0.1667, 0.3333, 0.1761], ["N", 0.3333, 0.6667, 0.1761], ["N", 0.3333, 0.1667, 0.1761], ["N", 0.5, 0.5, 0.1761], ["N", 0.6667, 0.8333, 0.1761], ["N", 0.5, 0.0, 0.1761], ["N", 0.6667, 0.3333, 0.1761], ["N", 0.8333, 0.6667, 0.1761], ["N", 0.8333, 0.1667, 0.1761], ["Ga", 0.0, 0.5, 0.2169], ["Ga", 0.1667, 0.8333, 0.2169], ["Ga", 0.0, 0.0, 0.2169], ["Ga", 0.1667, 0.3333, 0.2169], ["Ga", 0.3333, 0.6667, 0.2169], ["Ga", 0.3333, 0.1667, 0.2169], ["Ga", 0.5, 0.5, 0.2169], ["Ga", 0.6667, 0.8333, 0.2169], ["Ga", 0.5, 0.0, 0.2169], ["Ga", 0.6667, 0.3333, 0.2169], ["Ga", 0.8333, 0.6667, 0.2169], ["Ga", 0.8333, 0.1667, 0.2169], ["N", 0.1667, 0.6667, 0.2303], ["N", 0.3333, 1.0, 0.2303], ["N", 0.1667, 0.1667, 0.2303], ["N", 0.3333, 0.5, 0.2303], ["N", 0.5, 0.8333, 0.2303], ["N", 0.5, 0.3333, 0.2303], ["N", 0.6667, 0.6667, 0.2303], ["N", 0.8333, 1.0, 0.2303], ["N", 0.6667, 0.1667, 0.2303], ["N", 0.8333, 0.5, 0.2303], ["N", 0.0, 0.8333, 0.2303], ["N", 1.0, 0.3333, 0.2303], ["H", 0.3333, 1.0, 0.2516], ["H", 0.1667, 0.1667, 0.2516], ["H", 0.3333, 0.5, 0.2516], ["H", 0.5, 0.8333, 0.2516], ["H", 0.6667, 0.6667, 0.2516], ["H", 0.6667, 0.1667, 0.2516], ["H", 0.8333, 0.5, 0.2516], ["H", 0.0, 0.8333, 0.2516], ["H", 1.0, 0.3333, 0.2516], ["O", 0.9664, 0.4612, 0.6228], ["O", 0.1994, 0.1553, 0.85], ["O", 0.8707, 0.1815, 0.6225], ["Si", 0.2643, 0.9481, 0.7066], ["O", 0.5165, 0.5141, 0.8265], ["O", 0.1037, 0.907, 0.699], ["O", 0.8387, 0.5426, 0.765], ["O", 0.5939, 0.8767, 0.676], ["Si", 0.9641, 0.1818, 0.9112], ["O", 0.8035, 0.2045, 0.8504], ["O", 0.6878, 0.6523, 0.9165], ["O", 0.7798, 0.9106, 0.7158], ["Si", 0.6589, 0.1486, 0.867], ["O", 0.0379, 0.1995, 0.8812], ["Zr", 0.4479, 0.6737, 0.6508], ["O", 0.3426, 0.1004, 0.8154], ["O", 0.0054, 0.9873, 0.6232], ["O", 0.5518, 0.8419, 0.9178], ["O", 0.8973, 0.852, 0.6677], ["O", 0.4196, 0.0284, 0.9286], ["O", 0.6021, 0.9823, 0.8731], ["O", 0.9374, 0.8037, 0.8183], ["O", 0.316, 0.4965, 0.668], ["O", 0.0405, 0.1131, 0.7381], ["O", 0.7573, 0.8619, 0.8835], ["Si", 0.0327, 0.8886, 0.7918], ["O", 0.5496, 0.2501, 0.6768], ["Si", 0.1926, 0.1428, 0.9325], ["O", 0.6681, 0.2265, 0.8961], ["O", 0.0915, 0.668, 0.6639], ["O", 0.2009, 0.795, 0.9066], ["Si", 0.4652, 0.4377, 0.7963], ["O", 0.9894, 0.4964, 0.963], ["O", 0.8268, 0.6953, 0.9635], ["O", 0.0965, 0.0509, 0.8001], ["O", 0.187, 0.8453, 0.624], ["O", 0.3292, 0.0066, 0.6746], ["Si", 0.7563, 0.4539, 0.7928], ["Si", 0.919, 0.3203, 0.6408], ["O", 0.64, 0.4727, 0.7271], ["Si", 0.8926, 0.6795, 0.8408], ["O", 0.8455, 0.2189, 0.9629], ["O", 0.0818, 0.4285, 0.831], ["Si", 0.22, 0.7405, 0.6422], ["O", 0.5915, 0.4071, 0.7891], ["O", 0.1702, 0.6714, 0.8111], ["O", 0.5352, 0.0351, 0.625], ["Zr", 0.623, 0.1545, 0.9354], ["O", 0.7468, 0.5135, 0.6683], ["Si", 0.6593, 0.94, 0.7068], ["O", 0.2806, 0.192, 0.9611], ["O", 0.5281, 0.6314, 0.8743], ["Si", 0.8583, 0.8507, 0.6349], ["O", 0.617, 0.2192, 0.7367], ["Si", 0.2345, 0.1551, 0.8173], ["O", 0.0349, 0.125, 0.9337], ["O", 0.6319, 0.3567, 0.6238], ["Zr", 0.4873, 0.2812, 0.7177], ["Si", 0.6794, 0.6563, 0.95], ["O", 0.9684, 0.1978, 0.7863], ["O", 0.2892, 0.9235, 0.8586], ["Si", 0.6758, 0.9354, 0.8957], ["O", 0.4975, 0.5926, 0.621], ["Si", 0.3737, 0.765, 0.7347], ["O", 0.7699, 0.6514, 0.8626], ["Si", 0.7623, 0.2456, 0.7238], ["O", 0.2961, 0.4099, 0.8644], ["Si", 0.9955, 0.3614, 0.9528], ["O", 0.8598, 0.7094, 0.6246], ["O", 0.4322, 0.5159, 0.7712], ["Si", 0.2684, 0.808, 0.7927], ["Si", 0.0165, 0.2295, 0.7539], ["O", 0.7776, 0.2899, 0.6582], ["Si", 0.1871, 0.3475, 0.6556], ["O", 0.3824, 0.7019, 0.9619], ["O", 0.3347, 0.0791, 0.7269], ["O", 0.2855, 0.8174, 0.7152], ["O", 0.0388, 0.3396, 0.6632], ["O", 0.3273, 0.7675, 0.7661], ["Si", 0.3967, 0.0178, 0.8342], ["O", 0.6996, 0.1061, 0.7006], ["O", 0.1337, 0.3628, 0.9644], ["Zr", 0.1865, 0.0499, 0.6507], ["O", 0.6226, 0.2824, 0.9619], ["Si", 0.2528, 0.9137, 0.9308], ["O", 0.9398, 0.8525, 0.7639], ["O", 0.1609, 0.38, 0.752], ["O", 0.8426, 0.4148, 0.7161], ["O", 0.3517, 0.6105, 0.7284], ["O", 0.1994, 0.3412, 0.6224], ["Zr", 0.5265, 0.0288, 0.6638], ["Si", 0.18, 0.7758, 0.8735], ["Zr", 0.9247, 0.682, 0.6739], ["O", 0.83, 0.5391, 0.8216], ["O", 0.8817, 0.2273, 0.7389], ["O", 0.2063, 0.6489, 0.8656], ["O", 0.8929, 0.6764, 0.716], ["Si", 0.3271, 0.4649, 0.7437], ["O", 0.2682, 0.2413, 0.9051], ["Si", 0.6875, 0.6933, 0.8842], ["O", 0.5411, 0.142, 0.8462], ["Zr", 0.9555, 0.9191, 0.7258], ["O", 0.3105, 0.3052, 0.8023], ["O", 0.188, 0.2102, 0.6687], ["Zr", 0.9081, 0.2816, 0.8156], ["Si", 0.4253, 0.5417, 0.8493], ["O", 0.3641, 0.3651, 0.7253], ["O", 0.9873, 0.3345, 0.9194], ["O", 0.2751, 0.6492, 0.6235], ["O", 0.3679, 0.8144, 0.6594], ["Si", 0.8016, 0.5243, 0.7317], ["O", 0.7934, 0.0743, 0.9124], ["O", 0.1611, 0.9881, 0.9247], ["Si", 0.5274, 0.824, 0.9509], ["O", 0.5443, 0.5232, 0.9624], ["O", 0.5375, 0.8788, 0.7302], ["Si", 0.6764, 0.3585, 0.6555], ["O", 0.3153, 0.1447, 0.6228], ["O", 0.0241, 0.7231, 0.8613], ["Si", 0.2019, 0.5874, 0.8349], ["O", 0.7205, 0.8538, 0.6253], ["O", 0.3589, 0.6157, 0.8308], ["O", 0.404, 0.9126, 0.8114], ["O", 0.6574, 0.7963, 0.9617], ["O", 0.5729, 0.9786, 0.9647], ["O", 0.1627, 0.8636, 0.7844], ["O", 0.2141, 0.8437, 0.9612], ["Si", 0.2028, 0.2525, 0.8754], ["O", 0.7809, 0.3224, 0.7948]]}, "structure_after_r2scan": {"lattice_angstrom": [[9.567, 5.524, 0.0], [-9.567, 5.524, 0.0], [0.0, 0.0, 47.892]], "sites_fractional": [["Ga", 0.9951, 0.4924, 0.5858], ["Ga", 0.1705, 0.8372, 0.5848], ["Ga", 0.0033, 0.0036, 0.5844], ["Ga", 0.1685, 0.3342, 0.5855], ["Ga", 0.3264, 0.6625, 0.5847], ["Ga", 0.3359, 0.1698, 0.5851], ["Ga", 0.4994, 0.5095, 0.5869], ["Ga", 0.6717, 0.8332, 0.5867], ["Ga", 0.5055, 0.0052, 0.5868], ["Ga", 0.6638, 0.3366, 0.587], ["Ga", 0.8372, 0.6682, 0.5861], ["Ga", 0.8375, 0.1675, 0.5849], ["N", 0.1608, 0.6651, 0.5724], ["N", 0.339, 0.0027, 0.5723], ["N", 0.1682, 0.1675, 0.572], ["N", 0.3322, 0.5018, 0.5716], ["N", 0.5011, 0.8329, 0.5747], ["N", 0.4988, 0.3404, 0.5732], ["N", 0.6713, 0.6685, 0.5724], ["N", 0.8347, 0.9997, 0.5719], ["N", 0.6699, 0.1717, 0.5731], ["N", 0.8321, 0.5007, 0.5731], ["N", 0.0037, 0.8358, 0.5722], ["N", 0.0036, 0.3336, 0.5712], ["Ga", 0.1652, 0.666, 0.5316], ["Ga", 0.3345, 0.0005, 0.5317], ["Ga", 0.1668, 0.167, 0.5315], ["Ga", 0.3333, 0.4998, 0.5314], ["Ga", 0.5007, 0.8336, 0.5325], ["Ga", 0.5, 0.335, 0.5322], ["Ga", 0.6672, 0.6667, 0.532], ["Ga", 0.8334, 0.9999, 0.5315], ["Ga", 0.6672, 0.1678, 0.5321], ["Ga", 0.8329, 0.5001, 0.5321], ["Ga", 0.0002, 0.8333, 0.5316], ["Ga", 0.001, 0.3336, 0.5313], ["N", 0.0, 0.5, 0.5183], ["N", 0.1667, 0.8333, 0.5183], ["N", 0.0, 0.0, 0.5183], ["N", 0.1667, 0.3333, 0.5183], ["N", 0.3333, 0.6667, 0.5183], ["N", 0.3333, 0.1667, 0.5183], ["N", 0.5, 0.5, 0.5183], ["N", 0.6667, 0.8333, 0.5183], ["N", 0.5, 0.0, 0.5183], ["N", 0.6667, 0.3333, 0.5183], ["N", 0.8333, 0.6667, 0.5183], ["N", 0.8333, 0.1667, 0.5183], ["Ga", 0.0, 0.5, 0.4774], ["Ga", 0.1667, 0.8333, 0.4774], ["Ga", 0.0, 0.0, 0.4774], ["Ga", 0.1667, 0.3333, 0.4774], ["Ga", 0.3333, 0.6667, 0.4774], ["Ga", 0.3333, 0.1667, 0.4774], ["Ga", 0.5, 0.5, 0.4774], ["Ga", 0.6667, 0.8333, 0.4774], ["Ga", 0.5, 0.0, 0.4774], ["Ga", 0.6667, 0.3333, 0.4774], ["Ga", 0.8333, 0.6667, 0.4774], ["Ga", 0.8333, 0.1667, 0.4774], ["N", 0.1667, 0.6667, 0.464], ["N", 0.3333, 1.0, 0.464], ["N", 0.1667, 0.1667, 0.464], ["N", 0.3333, 0.5, 0.464], ["N", 0.5, 0.8333, 0.464], ["N", 0.5, 0.3333, 0.464], ["N", 0.6667, 0.6667, 0.464], ["N", 0.8333, 1.0, 0.464], ["N", 0.6667, 0.1667, 0.464], ["N", 0.8333, 0.5, 0.464], ["N", 0.0, 0.8333, 0.464], ["N", 1.0, 0.3333, 0.464], ["Ga", 0.1667, 0.6667, 0.4232], ["Ga", 0.3333, 1.0, 0.4232], ["Ga", 0.1667, 0.1667, 0.4232], ["Ga", 0.3333, 0.5, 0.4232], ["Ga", 0.5, 0.8333, 0.4232], ["Ga", 0.5, 0.3333, 0.4232], ["Ga", 0.6667, 0.6667, 0.4232], ["Ga", 0.8333, 1.0, 0.4232], ["Ga", 0.6667, 0.1667, 0.4232], ["Ga", 0.8333, 0.5, 0.4232], ["Ga", 0.0, 0.8333, 0.4232], ["Ga", 1.0, 0.3333, 0.4232], ["N", 0.0, 0.5, 0.4098], ["N", 0.1667, 0.8333, 0.4098], ["N", 0.0, 0.0, 0.4098], ["N", 0.1667, 0.3333, 0.4098], ["N", 0.3333, 0.6667, 0.4098], ["N", 0.3333, 0.1667, 0.4098], ["N", 0.5, 0.5, 0.4098], ["N", 0.6667, 0.8333, 0.4098], ["N", 0.5, 0.0, 0.4098], ["N", 0.6667, 0.3333, 0.4098], ["N", 0.8333, 0.6667, 0.4098], ["N", 0.8333, 0.1667, 0.4098], ["Ga", 0.0, 0.5, 0.3689], ["Ga", 0.1667, 0.8333, 0.3689], ["Ga", 0.0, 0.0, 0.3689], ["Ga", 0.1667, 0.3333, 0.3689], ["Ga", 0.3333, 0.6667, 0.3689], ["Ga", 0.3333, 0.1667, 0.3689], ["Ga", 0.5, 0.5, 0.3689], ["Ga", 0.6667, 0.8333, 0.3689], ["Ga", 0.5, 0.0, 0.3689], ["Ga", 0.6667, 0.3333, 0.3689], ["Ga", 0.8333, 0.6667, 0.3689], ["Ga", 0.8333, 0.1667, 0.3689], ["N", 0.1667, 0.6667, 0.3556], ["N", 0.3333, 1.0, 0.3556], ["N", 0.1667, 0.1667, 0.3556], ["N", 0.3333, 0.5, 0.3556], ["N", 0.5, 0.8333, 0.3556], ["N", 0.5, 0.3333, 0.3556], ["N", 0.6667, 0.6667, 0.3556], ["N", 0.8333, 1.0, 0.3556], ["N", 0.6667, 0.1667, 0.3556], ["N", 0.8333, 0.5, 0.3556], ["N", 0.0, 0.8333, 0.3556], ["N", 1.0, 0.3333, 0.3556], ["H", 0.3333, 1.0, 0.3343], ["H", 0.1667, 0.1667, 0.3343], ["H", 0.3333, 0.5, 0.3343], ["H", 0.5, 0.8333, 0.3343], ["H", 0.6667, 0.6667, 0.3343], ["H", 0.6667, 0.1667, 0.3343], ["H", 0.8333, 0.5, 0.3343], ["H", 0.0, 0.8333, 0.3343], ["H", 1.0, 0.3333, 0.3343], ["Ga", 0.9979, 0.5014, 0.0004], ["Ga", 0.1732, 0.8333, 0.9977], ["Ga", 0.0017, 0.0003, 0.0054], ["Ga", 0.1623, 0.3358, 0.0002], ["Ga", 0.3325, 0.6641, 0.999], ["Ga", 0.3294, 0.1687, 0.9964], ["Ga", 0.4998, 0.4979, 0.9999], ["Ga", 0.6664, 0.8264, 0.0025], ["Ga", 0.5054, 0.9966, 0.001], ["Ga", 0.6599, 0.3272, 0.9984], ["Ga", 0.8324, 0.6645, 0.0], ["Ga", 0.8328, 0.1722, 0.0003], ["N", 0.1681, 0.667, 0.013], ["N", 0.3378, 0.0041, 0.0112], ["N", 0.1655, 0.1687, 0.0135], ["N", 0.3336, 0.4991, 0.0129], ["N", 0.5006, 0.8291, 0.0146], ["N", 0.4946, 0.329, 0.0126], ["N", 0.6675, 0.6641, 0.0151], ["N", 0.8325, 0.0001, 0.0121], ["N", 0.6655, 0.1652, 0.0141], ["N", 0.8273, 0.4963, 0.0127], ["N", 0.0042, 0.833, 0.0123], ["N", 0.997, 0.3343, 0.0153], ["Ga", 0.1672, 0.6665, 0.0537], ["Ga", 0.3341, 0.0014, 0.0529], ["Ga", 0.1687, 0.1691, 0.0545], ["Ga", 0.3338, 0.5005, 0.0537], ["Ga", 0.4991, 0.8324, 0.0547], ["Ga", 0.4992, 0.3324, 0.0533], ["Ga", 0.6664, 0.6654, 0.0549], ["Ga", 0.8322, 0.0008, 0.0546], ["Ga", 0.6665, 0.1671, 0.0543], ["Ga", 0.8319, 0.4985, 0.0536], ["Ga", 0.0008, 0.8315, 0.0542], ["Ga", 0.9998, 0.3339, 0.0547], ["N", 0.0, 0.5, 0.0676], ["N", 0.1667, 0.8333, 0.0676], ["N", 0.0, 0.0, 0.0676], ["N", 0.1667, 0.3333, 0.0676], ["N", 0.3333, 0.6667, 0.0676], ["N", 0.3333, 0.1667, 0.0676], ["N", 0.5, 0.5, 0.0676], ["N", 0.6667, 0.8333, 0.0676], ["N", 0.5, 0.0, 0.0676], ["N", 0.6667, 0.3333, 0.0676], ["N", 0.8333, 0.6667, 0.0676], ["N", 0.8333, 0.1667, 0.0676], ["Ga", 0.0, 0.5, 0.1085], ["Ga", 0.1667, 0.8333, 0.1085], ["Ga", 0.0, 0.0, 0.1085], ["Ga", 0.1667, 0.3333, 0.1085], ["Ga", 0.3333, 0.6667, 0.1085], ["Ga", 0.3333, 0.1667, 0.1085], ["Ga", 0.5, 0.5, 0.1085], ["Ga", 0.6667, 0.8333, 0.1085], ["Ga", 0.5, 0.0, 0.1085], ["Ga", 0.6667, 0.3333, 0.1085], ["Ga", 0.8333, 0.6667, 0.1085], ["Ga", 0.8333, 0.1667, 0.1085], ["N", 0.1667, 0.6667, 0.1218], ["N", 0.3333, 1.0, 0.1218], ["N", 0.1667, 0.1667, 0.1218], ["N", 0.3333, 0.5, 0.1218], ["N", 0.5, 0.8333, 0.1218], ["N", 0.5, 0.3333, 0.1218], ["N", 0.6667, 0.6667, 0.1218], ["N", 0.8333, 1.0, 0.1218], ["N", 0.6667, 0.1667, 0.1218], ["N", 0.8333, 0.5, 0.1218], ["N", 0.0, 0.8333, 0.1218], ["N", 1.0, 0.3333, 0.1218], ["Ga", 0.1667, 0.6667, 0.1627], ["Ga", 0.3333, 1.0, 0.1627], ["Ga", 0.1667, 0.1667, 0.1627], ["Ga", 0.3333, 0.5, 0.1627], ["Ga", 0.5, 0.8333, 0.1627], ["Ga", 0.5, 0.3333, 0.1627], ["Ga", 0.6667, 0.6667, 0.1627], ["Ga", 0.8333, 1.0, 0.1627], ["Ga", 0.6667, 0.1667, 0.1627], ["Ga", 0.8333, 0.5, 0.1627], ["Ga", 0.0, 0.8333, 0.1627], ["Ga", 1.0, 0.3333, 0.1627], ["N", 0.0, 0.5, 0.1761], ["N", 0.1667, 0.8333, 0.1761], ["N", 0.0, 0.0, 0.1761], ["N", 0.1667, 0.3333, 0.1761], ["N", 0.3333, 0.6667, 0.1761], ["N", 0.3333, 0.1667, 0.1761], ["N", 0.5, 0.5, 0.1761], ["N", 0.6667, 0.8333, 0.1761], ["N", 0.5, 0.0, 0.1761], ["N", 0.6667, 0.3333, 0.1761], ["N", 0.8333, 0.6667, 0.1761], ["N", 0.8333, 0.1667, 0.1761], ["Ga", 0.0, 0.5, 0.2169], ["Ga", 0.1667, 0.8333, 0.2169], ["Ga", 0.0, 0.0, 0.2169], ["Ga", 0.1667, 0.3333, 0.2169], ["Ga", 0.3333, 0.6667, 0.2169], ["Ga", 0.3333, 0.1667, 0.2169], ["Ga", 0.5, 0.5, 0.2169], ["Ga", 0.6667, 0.8333, 0.2169], ["Ga", 0.5, 0.0, 0.2169], ["Ga", 0.6667, 0.3333, 0.2169], ["Ga", 0.8333, 0.6667, 0.2169], ["Ga", 0.8333, 0.1667, 0.2169], ["N", 0.1667, 0.6667, 0.2303], ["N", 0.3333, 1.0, 0.2303], ["N", 0.1667, 0.1667, 0.2303], ["N", 0.3333, 0.5, 0.2303], ["N", 0.5, 0.8333, 0.2303], ["N", 0.5, 0.3333, 0.2303], ["N", 0.6667, 0.6667, 0.2303], ["N", 0.8333, 1.0, 0.2303], ["N", 0.6667, 0.1667, 0.2303], ["N", 0.8333, 0.5, 0.2303], ["N", 0.0, 0.8333, 0.2303], ["N", 1.0, 0.3333, 0.2303], ["H", 0.3333, 1.0, 0.2516], ["H", 0.1667, 0.1667, 0.2516], ["H", 0.3333, 0.5, 0.2516], ["H", 0.5, 0.8333, 0.2516], ["H", 0.6667, 0.6667, 0.2516], ["H", 0.6667, 0.1667, 0.2516], ["H", 0.8333, 0.5, 0.2516], ["H", 0.0, 0.8333, 0.2516], ["H", 1.0, 0.3333, 0.2516], ["O", 0.9585, 0.4473, 0.6228], ["O", 0.1915, 0.1432, 0.8493], ["O", 0.8723, 0.1715, 0.6219], ["Si", 0.2509, 0.931, 0.7066], ["O", 0.5078, 0.5004, 0.8251], ["O", 0.0918, 0.8931, 0.698], ["O", 0.8262, 0.5254, 0.7641], ["O", 0.5908, 0.8626, 0.6758], ["Si", 0.9622, 0.1759, 0.9106], ["O", 0.7912, 0.1929, 0.8501], ["O", 0.6704, 0.6336, 0.9162], ["O", 0.7614, 0.8886, 0.7184], ["Si", 0.6458, 0.1294, 0.8666], ["O", 0.0357, 0.1936, 0.8806], ["Zr", 0.4438, 0.6643, 0.6513], ["O", 0.3306, 0.0806, 0.8149], ["O", 0.0041, 0.9795, 0.6244], ["O", 0.551, 0.8368, 0.9179], ["O", 0.8776, 0.8355, 0.6688], ["O", 0.4086, 0.0109, 0.9284], ["O", 0.6002, 0.9656, 0.8721], ["O", 0.9257, 0.786, 0.8189], ["O", 0.3113, 0.4878, 0.6683], ["O", 0.0269, 0.092, 0.7379], ["O", 0.7572, 0.8498, 0.8847], ["Si", 0.0191, 0.8693, 0.792], ["O", 0.5443, 0.2352, 0.6768], ["Si", 0.1874, 0.1299, 0.9317], ["O", 0.6531, 0.2073, 0.8956], ["O", 0.0861, 0.6598, 0.6628], ["O", 0.1886, 0.7769, 0.9066], ["Si", 0.4545, 0.4209, 0.7953], ["O", 0.9865, 0.4897, 0.9626], ["O", 0.8174, 0.6811, 0.9627], ["O", 0.0855, 0.0324, 0.7998], ["O", 0.1905, 0.844, 0.6241], ["O", 0.3231, 0.9947, 0.6753], ["Si", 0.7446, 0.4363, 0.7919], ["Si", 0.9145, 0.307, 0.6409], ["O", 0.6315, 0.4564, 0.7248], ["Si", 0.8792, 0.659, 0.8407], ["O", 0.8423, 0.2121, 0.9626], ["O", 0.0716, 0.4065, 0.8315], ["Si", 0.2191, 0.7363, 0.6424], ["O", 0.5796, 0.3888, 0.7878], ["O", 0.1516, 0.6464, 0.811], ["O", 0.5291, 0.0214, 0.6253], ["Zr", 0.6114, 0.1419, 0.9352], ["O", 0.7486, 0.4979, 0.668], ["Si", 0.6453, 0.9204, 0.7074], ["O", 0.2739, 0.1761, 0.9605], ["O", 0.5239, 0.6297, 0.8722], ["Si", 0.8535, 0.8443, 0.6356], ["O", 0.606, 0.2032, 0.7373], ["Si", 0.2245, 0.1378, 0.8166], ["O", 0.0322, 0.1175, 0.933], ["O", 0.6275, 0.3419, 0.6239], ["Zr", 0.4762, 0.263, 0.718], ["Si", 0.6697, 0.6439, 0.9496], ["O", 0.9571, 0.1769, 0.7866], ["O", 0.27, 0.9023, 0.8581], ["Si", 0.6758, 0.9261, 0.8957], ["O", 0.497, 0.5871, 0.6213], ["Si", 0.3525, 0.7424, 0.7343], ["O", 0.7571, 0.6326, 0.8626], ["Si", 0.7511, 0.2273, 0.7247], ["O", 0.296, 0.3991, 0.8642], ["Si", 0.9919, 0.3541, 0.9525], ["O", 0.8577, 0.7043, 0.6249], ["O", 0.4207, 0.4994, 0.7704], ["Si", 0.2505, 0.7836, 0.7927], ["Si", 0.0043, 0.2085, 0.7542], ["O", 0.7696, 0.2687, 0.658], ["Si", 0.1837, 0.3394, 0.6557], ["O", 0.3779, 0.6976, 0.9617], ["O", 0.3212, 0.0604, 0.7273], ["O", 0.2624, 0.7949, 0.7154], ["O", 0.0341, 0.3283, 0.6634], ["O", 0.3088, 0.7431, 0.766], ["Si", 0.3797, 0.9945, 0.8339], ["O", 0.6879, 0.0876, 0.7015], ["O", 0.13, 0.3553, 0.9642], ["Zr", 0.1884, 0.0448, 0.6507], ["O", 0.6135, 0.2706, 0.962], ["Si", 0.241, 0.8973, 0.9305], ["O", 0.9255, 0.8327, 0.7642], ["O", 0.1484, 0.3587, 0.7519], ["O", 0.833, 0.3951, 0.7163], ["O", 0.3331, 0.5893, 0.7277], ["O", 0.1976, 0.3372, 0.6225], ["Zr", 0.5227, 0.0179, 0.6642], ["Si", 0.1655, 0.7543, 0.8735], ["Zr", 0.9194, 0.6729, 0.6733], ["O", 0.815, 0.5208, 0.821], ["O", 0.8692, 0.2071, 0.7398], ["O", 0.1971, 0.6309, 0.8655], ["O", 0.8861, 0.6593, 0.7154], ["Si", 0.3138, 0.4462, 0.7432], ["O", 0.2646, 0.2269, 0.9042], ["Si", 0.6786, 0.6804, 0.8839], ["O", 0.5244, 0.1165, 0.8463], ["Zr", 0.9401, 0.8976, 0.726], ["O", 0.3011, 0.2865, 0.801], ["O", 0.188, 0.2039, 0.6687], ["Zr", 0.8968, 0.2637, 0.8153], ["Si", 0.4197, 0.5312, 0.8481], ["O", 0.3539, 0.3489, 0.7247], ["O", 0.9847, 0.3277, 0.919], ["O", 0.2763, 0.6476, 0.6233], ["O", 0.3628, 0.8045, 0.6609], ["Si", 0.7923, 0.5068, 0.7308], ["O", 0.7917, 0.068, 0.9116], ["O", 0.1517, 0.9739, 0.9238], ["Si", 0.5242, 0.8177, 0.9509], ["O", 0.5346, 0.5131, 0.9626], ["O", 0.515, 0.8581, 0.7288], ["Si", 0.6724, 0.3423, 0.6555], ["O", 0.3148, 0.1418, 0.6228], ["O", 0.0086, 0.6964, 0.8614], ["Si", 0.1893, 0.567, 0.8348], ["O", 0.7198, 0.8505, 0.6247], ["O", 0.3466, 0.5983, 0.8296], ["O", 0.3861, 0.8876, 0.8115], ["O", 0.6518, 0.7865, 0.9616], ["O", 0.5707, 0.9726, 0.9646], ["O", 0.1467, 0.8411, 0.7846], ["O", 0.2011, 0.8301, 0.9611], ["Si", 0.1994, 0.2415, 0.8748], ["O", 0.7727, 0.3067, 0.7937]]}, "definitions": "The barrier for holes is the channel's valence edge less the insulator's, and that for electrons is the insulator's conduction edge less the channel's. By our own rule, the glass's valence edge passes over one filled level for every 20 anions, which in oxides usually puts it 0.2 to 0.7 eV under the highest, and with nitrogen can put it further. Its conduction edge passes over up to as many empty levels that are spread over fewer than ten atoms.", "run_times": ["r²SCAN and HSE06 on the channel's crystal (4 atoms): 11 s on 16 vCPUs (Intel Xeon).", "melt, quench and vibrations of the glass with PET-MAD, 6 runs (105 atoms): 2,096 to 2,919 s each on 4 vCPUs (AMD EPYC).", "r²SCAN relaxation of the glass in the DFT code, 6 runs (105 atoms): 147 to 298 s each on 16 vCPUs (AMD EPYC, Intel Xeon).", "levels of the glass in the DFT code, once with HSE06 and twice with dielectric-dependent PBE0, 6 runs (105 atoms): 172 to 448 s each on 16 vCPUs (AMD EPYC, Intel Xeon).", "melt and quench of the insulator on the channel with PET-MAD, 10 runs (297 atoms): 1,049 to 2,333 s each on 16 vCPUs (AMD EPYC, Intel Xeon).", "r²SCAN relaxation of the stack in the DFT code, 10 runs (387 atoms): 386 to 606 s each on 16 vCPUs (AMD EPYC, Intel Xeon)."]}